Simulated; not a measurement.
{"formula": "MnFeSbO6", "space_group": "P4_2nm", "property": "refractive index and optical absorption", "method": {"name": "r²SCAN+U by independent particles, moved to HSE06's gap, without excitons, local fields, phonons or spin–orbit coupling", "program": "dft", "known_error": "We have no test on magnets, and in our tests on 54 other crystals with direct gaps over 1.2 eV, it missed the refractive index measured below the gap by 3% on average."}, "notes": ["In a magnet one shift for all transitions is crude, and those within an ion's own shell, which colour many such crystals, are missing. Its magnetic order, with its orbitals, has less symmetry than the given structure, and so adds to any difference between polarisations. Domains, or warmth, would average that part out. If p, d or f levels of Sb form a band edge, spin–orbit coupling mixes them, which can brighten a weak or forbidden transition, though not one that parity forbids.", "The onsets share the error of HSE06's gap. In our tests on 44 magnetic insulators of 3d metals, HSE06 missed the measured gap, mostly an edge of absorption, by 0.7 eV on average, and was usually too wide.", "The remaining notes are on the crystal's structure and ground state.", "In our tests on oxides, the gap in r²SCAN with a U missed measured ones by 0.5 eV on average, and was about as often too wide as too narrow.", "r²SCAN+U can choose the wrong magnetic order, or give one to a crystal that really has none."], "caution": "Some of these results are doubtful; see the notes after them.", "structure": {"cell": {"a": 4.563, "c": 9.05}, "sites": [["Mn", "2a", 0, 0, 0], ["Fe", "2a", 0, 0, 0.3322], ["Sb", "2a", 0, 0, 0.6654], ["O", "4c", 0.192, 0.192, 0.1604], ["O", "4c", 0.1896, 0.1896, 0.8381], ["O", "4c", 0.2028, 0.2028, 0.501]], "relaxed_in": "r²SCAN+U (U = 1.7 eV on Mn and 2.5 eV on Fe)", "starting_structure": "a guess, made by putting other elements into another crystal's structure, and relaxing or resizing it with learned potentials"}, "values": {"refractive_index_at_long_wavelengths": 2.34, "electronic_permittivity": 5.49, "refractive_index_at_589_nm": 2.48, "refractive_index_at_589_nm_by_polarisation": {"across c": 2.43, "along c": 2.59}, "birefringence_at_long_wavelengths": 0.155, "birefringence_at_589_nm": 0.171, "abbe_number": 11, "onset_of_direct_absorption_at_1_per_μm_eV": 3.27, "onset_above_band_gap_eV": 0.3, "onset_of_direct_absorption_at_10_per_μm_eV": 3.34, "direct_absorption_at_589_nm_per_μm": 0, "efficiency_of_an_ideal_solar_cell_0.5_μm_thick_by_direct_absorption_percent": 2.3}, "ground_state": {"method": "r²SCAN+U", "program": "dft", "energy_above_hull_meV_per_atom": 8, "magnetic_order": "antiferromagnetic"}, "notes_on_the_results": {"notes": ["Every transition is moved up by 1.17 eV, which makes the least direct gap 3.12 eV, as in HSE06. The band gap in HSE06 is 2.97 eV, and without phonons nothing is absorbed between the two.", "The transition across r²SCAN+U's least direct gap is forbidden or nearly so: its Kane energy 2|p|²/m is under 0.01 eV. The first transition at that point whose mean Kane energy is 1 eV or more lies 2.38 eV higher.", "The polarisations' onsets lie close together: their spread, from where one reaches 1 per μm to where all do, is 0.03 eV.", "Up to 10 eV, the mean ε₂, smoothed by 0.1 eV, has peaks of 4.3 at 3.7 eV and 6.8 at 5.5 eV.", "Sunlight (AM1.5G) offers 2.0 mA/cm² above the band gap of 2.97 eV, of which a film 500 nm thick on a mirror, with no reflection at its front, absorbs 0.9 by direct transitions. With only the radiative loss of a perfect absorber with that gap, a film's efficiency would be 2.3%.", "The order of its spins splits polarisations that the given structure makes alike, so the spread of the onsets is unsure, and the birefringence may owe something to that order."]}, "run_times": {"this_property": ["HSE06 single point with band energies (36 atoms, 20 k-points, bands at 10 k-points, spin-polarised): 2.2 min on 16 vCPUs (AMD EPYC).", "r²SCAN+U single point with independent-particle optics (36 atoms, 128 k-points, 294 bands, k·p interpolation between the k-points, spin-polarised): 4.6 min on 16 vCPUs (AMD EPYC).", "r²SCAN+U single point with independent-particle optics (36 atoms, 128 k-points, 1 k-point for the optics, 88 empty bands, spin-polarised): 2.3 min on 16 vCPUs (AMD EPYC).", "Together these used 2.4 vCPU-hours."]}}